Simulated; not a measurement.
{"material": "amorphous SiO₂/largely crystalline HfO₂ with an oxide layer of 50% Dy and 50% Ge", "family": "dipole layers between amorphous silica and largely crystalline hafnia", "design": {"dopant": "Ge", "codopant": "Dy", "share": 50}, "added_cations_1e14_per_cm2": {"Dy": 3.63, "Ge": 3.63}, "method": "Learned potentials made this structure. NEP89 quenched the two films, and PET-MAD relaxed them, and then, with every mass set to 25 u, melted the middle of the stack at 5000 K, held it at 3200 K for 4.5 ps, cooled it to 1400 K in 9 ps and then to 100 K, and relaxed it. r²SCAN in our DFT code at 500 eV (PAW, Γ point, dipole correction) then relaxed it for up to 12 steps, towards 0.12 eV/Å. Atoms tagged 0 stayed where the potentials put them, and those tagged 2 moved as one body. The undoped stacks' and crystalline oxides' values were calculated beforehand in our DFT code, with the same PAW files. A threshold shift is the vacuum step of a blank, which is the same stack with a layer of HfO₂, less this stack's. The learned potential is poor for open 4f shells, so it melted Y in place of Dy, and only the DFT relaxation tells the two apart. There Dy is trivalent, with its 4f electrons held in the core, so their levels are left out of the gap.", "check_against_measurements": "This method missed its check: for six elements, differences between mean shifts were 0.32 V off, where 0.25 was allowed and predicting no change gives 0.44. That supports a large change's direction, and not its size. The other quantities are unchecked. Measured with Dy alone, in other stacks: about −0.25 V from a 1 nm cap, of which an unknown share reached the interface (Van Elshocht et al., Journal of Vacuum Science and Technology B 27, 209, 2009). No measured shift was compared for Ge.", "limits": "There is no silicon channel, gate metal or fixed charge, and the layer was put at the interface by hand. The potentials have no explicit long-range electrostatics. PET-MAD's energies favour large dipoles more than r²SCAN's do, so it probably exaggerates differences between layers. The slab's free faces can set its gap. The melt's height is fixed by an assumed volume for each oxide, which the added thickness mostly repeats.", "note": "This is one small glass. Its step scatters from glass to glass by 0.6 to 1.2 V, depending on the layer, so only the mean of many is a prediction. A state's shares are as our DFT code divides it among the atoms, and another division would give other shares.", "caution": "Some of these results are doubtful; see the notes after them.", "zero_of_the_shifts": "The blank only adds HfO₂ to HfO₂, which should shift nothing, yet its vacuum step lies 0.26 ± 0.05 V from that of the stack with no layer, for an unknown cause. So the zero of these shifts is unsure by about that much, and those from the blank were mostly more negative than the measured ones. This layer's mean shift is negative from the blank and positive from the stack with no layer, so the calculation doesn't show which way it moves a threshold.", "threshold_shift_of_all_cells_V": {"mean": -0.188, "standard_error": 0.068, "cells": 127, "mean_from_the_stack_with_no_layer": 0.074}, "r2SCAN": {"vacuum_step_hafnia_less_silica_eV": -1.246, "slab_gap_eV": 4.341, "highest_filled_state_shares": {"O": 0.95, "Si": 0.0, "Hf": 0.05, "Dy": 0.0, "Ge": 0.0}, "lowest_empty_state_shares": {"O": 0.6, "Si": 0.05, "Hf": 0.07, "Dy": 0.09, "Ge": 0.19}, "threshold_shift_V": 0.27, "largest_force_left_eV_per_angstrom": 0.113, "dopants": {"Dy": {"effective_coordination_number": 4.84, "oxygen_bond_angstrom": 2.252, "share_of_its_oxygens_on_Si": 0.47, "share_of_its_oxygens_on_Hf": 0.33}, "Ge": {"effective_coordination_number": 3.95, "oxygen_bond_angstrom": 1.75, "share_of_its_oxygens_on_Si": 0.53, "share_of_its_oxygens_on_Hf": 0.27}}, "Si_O_Si_bridges": 41, "oxygens_on_one_Si": 14, "O_O_bonds": 0}, "structure_from_the_learned_potentials": {"cell_angstrom": [10.5, 10.5, 29.0], "elements": "O O O O O O Si O Si Si Si O O O O O Si Si Si O O O O O O Si Si Si O O O Si O O O O Si O O O O Si O O O O Si Si O O Si Si O O Si O O O O O Si Si Si Si O O O Si O O O Si O O Hf O O Hf O Hf O O O Hf O Hf O O O O Hf O Hf Hf Hf Hf O O O O O O Hf O O O Hf O Hf O O O O Hf O O Hf Hf O O O Hf O O Hf O Hf O O O Hf Hf O O O Hf Hf O O O O Hf O O O O O O O O O Dy O O Ge O Dy Ge O Dy Dy O O O Ge Ge", "tags": "1011100110110100010100100110001000010111100100001000111100111110010101012111221222212211122121112112112221111211222212122112211221112212211122211111111111111111111111", "positions_angstrom": [[7.892, 2.518, 9.867], [5.072, 6.774, 6.38], [4.461, 7.138, 9.743], [7.418, 4.73, 11.137], [6.678, 10.069, 18.09], [7.881, 7.636, 6.043], [1.552, 8.604, 6.385], [5.904, 9.065, 10.557], [3.199, 6.054, 9.558], [4.148, 9.952, 6.218], [7.161, 9.94, 11.11], [1.562, 6.442, 9.492], [2.979, 3.093, 6.287], [4.107, 1.177, 12.839], [3.766, 5.393, 8.11], [9.77, 1.144, 8.475], [4.413, 2.364, 6.519], [3.958, 8.234, 13.499], [8.202, 1.289, 8.878], [3.211, 5.197, 10.929], [1.189, 4.68, 7.869], [5.832, 3.13, 6.211], [1.747, 0.527, 12.012], [2.469, 7.542, 7.25], [9.342, 5.638, 5.322], [9.292, 8.04, 12.598], [3.31, 0.218, 11.78], [9.357, 4.074, 5.768], [6.7, 7.83, 8.234], [0.802, 9.751, 7.249], [9.261, 6.5, 11.953], [0.252, 5.694, 8.73], [4.373, 0.968, 5.67], [9.897, 6.681, 7.73], [2.63, 5.498, 5.787], [7.3, 6.948, 10.308], [3.447, 0.871, 8.672], [6.78, 0.57, 12.153], [0.192, 8.797, 12.283], [5.688, 2.953, 11.279], [9.016, 7.603, 14.134], [7.42, 2.819, 6.491], [1.883, 1.278, 8.489], [3.546, 4.031, 13.143], [0.444, 3.66, 5.681], [4.423, 2.023, 8.107], [1.805, 4.212, 6.412], [0.62, 0.262, 8.488], [8.159, 1.269, 14.717], [3.784, 10.035, 7.81], [9.432, 7.019, 6.19], [6.34, 7.835, 6.657], [3.517, 9.198, 12.263], [9.601, 5.247, 9.766], [5.996, 7.703, 9.698], [1.325, 5.479, 12.991], [8.34, 2.939, 5.082], [7.462, 1.465, 7.424], [3.772, 6.689, 13.031], [3.712, 0.56, 10.25], [3.247, 4.781, 16.336], [8.409, 5.87, 10.687], [2.853, 5.397, 12.529], [3.541, 6.37, 6.835], [8.438, 3.956, 7.167], [7.831, 10.455, 9.709], [2.795, 9.296, 5.513], [7.312, 3.136, 11.238], [5.598, 9.187, 6.093], [0.507, 10.014, 9.96], [0.24, 7.899, 5.646], [0.407, 10.257, 11.571], [7.883, 3.01, 21.899], [2.476, 3.434, 15.813], [2.678, 6.654, 19.491], [7.81, 5.081, 14.911], [7.882, 10.011, 21.9], [4.044, 1.256, 22.397], [0.869, 3.363, 18.924], [1.379, 6.505, 23.492], [7.927, 1.258, 23.857], [10.411, 6.507, 22.098], [10.41, 3.007, 22.1], [7.672, 3.005, 19.794], [2.674, 4.756, 23.868], [1.379, 3.005, 23.492], [1.428, 8.533, 19.525], [4.069, 10.147, 18.231], [1.485, 0.98, 19.446], [7.926, 4.758, 23.855], [6.634, 3.005, 23.486], [0.791, 7.995, 16.691], [9.296, 4.756, 22.384], [2.589, 2.808, 19.797], [5.023, 4.548, 18.575], [7.842, 10.024, 19.735], [0.233, 1.256, 23.912], [3.363, 7.688, 17.7], [3.889, 8.2, 20.226], [5.487, 1.255, 23.918], [2.629, 6.041, 15.526], [9.743, 0.729, 12.162], [1.38, 10.005, 23.492], [0.232, 4.757, 23.914], [2.633, 6.509, 21.91], [9.495, 10.008, 18.355], [10.023, 4.782, 18.335], [9.12, 1.334, 20.231], [5.389, 1.211, 18.147], [10.409, 10.006, 22.101], [8.796, 6.518, 18.176], [6.431, 3.167, 18.045], [5.157, 10.006, 22.105], [6.633, 6.505, 23.485], [2.674, 1.259, 23.869], [5.486, 8.255, 23.917], [5.378, 8.438, 18.164], [9.297, 1.256, 22.385], [3.828, 1.226, 20.368], [2.632, 3.01, 21.909], [7.884, 6.51, 21.899], [7.483, 6.493, 19.816], [8.124, 8.902, 11.938], [2.674, 8.258, 23.866], [4.046, 8.256, 22.395], [9.091, 8.204, 20.231], [10.282, 8.072, 18.487], [5.486, 4.756, 23.917], [7.926, 8.257, 23.854], [3.038, 5.162, 17.926], [2.823, 9.977, 19.808], [10.3, 1.423, 18.472], [0.232, 8.255, 23.914], [5.158, 3.006, 22.105], [6.471, 4.648, 20.103], [6.634, 10.005, 23.487], [9.297, 8.256, 22.384], [3.072, 8.606, 14.85], [6.602, 1.289, 19.869], [6.62, 8.343, 19.874], [5.158, 6.505, 22.103], [4.044, 4.755, 22.396], [2.632, 10.012, 21.91], [3.62, 4.768, 20.227], [8.35, 3.015, 12.505], [5.521, 8.581, 13.81], [5.726, 1.31, 16.222], [9.028, 4.747, 20.173], [5.727, 6.426, 18.576], [8.938, 2.979, 18.133], [4.881, 4.595, 16.333], [6.096, 0.402, 14.239], [3.921, 2.729, 18.352], [5.857, 2.683, 14.003], [0.77, 3.039, 15.744], [10.469, 2.915, 14.119], [9.874, 5.298, 14.024], [2.419, 7.662, 16.193], [10.455, 4.552, 16.246], [6.917, 7.078, 14.83], [6.792, 3.304, 15.801], [6.176, 8.03, 16.458], [0.445, 1.584, 16.579], [0.787, 6.204, 19.027], [9.182, 1.796, 13.433], [4.736, 2.856, 12.729]]}, "structure_after_r2SCAN": {"cell_angstrom": [10.5, 10.5, 29.0], "elements": "O O O O O O Si O Si Si Si O O O O O Si Si Si O O O O O O Si Si Si O O O Si O O O O Si O O O O Si O O O O Si Si O O Si Si O O Si O O O O O Si Si Si Si O O O Si O O O Si O O Hf O O Hf O Hf O O O Hf O Hf O O O O Hf O Hf Hf Hf Hf O O O O O O Hf O O O Hf O Hf O O O O Hf O O Hf Hf O O O Hf O O Hf O Hf O O O Hf Hf O O O Hf Hf O O O O Hf O O O O O O O O O Dy O O Ge O Dy Ge O Dy Dy O O O Ge Ge", "tags": "1011100110110100010100100110001000010111100100001000111100111110010101012111221222212211122121112112112221111211222212122112211221112212211122211111111111111111111111", "positions_angstrom": [[7.936, 2.521, 9.85], [5.072, 6.774, 6.38], [4.451, 7.117, 9.752], [7.484, 4.638, 11.277], [7.144, 9.598, 17.898], [7.881, 7.636, 6.043], [1.552, 8.604, 6.385], [5.986, 8.984, 10.562], [3.203, 6.021, 9.554], [4.148, 9.952, 6.218], [7.276, 9.847, 11.044], [1.565, 6.423, 9.508], [2.979, 3.093, 6.287], [4.261, 0.917, 12.813], [3.766, 5.393, 8.11], [9.77, 1.144, 8.475], [4.413, 2.364, 6.519], [4.187, 8.01, 13.328], [8.202, 1.289, 8.878], [3.259, 5.05, 10.834], [1.189, 4.68, 7.869], [5.832, 3.13, 6.211], [1.869, 0.321, 12.024], [2.469, 7.542, 7.25], [9.342, 5.638, 5.322], [9.394, 7.902, 12.52], [3.422, 0.019, 11.736], [9.357, 4.074, 5.768], [6.7, 7.83, 8.234], [0.802, 9.751, 7.249], [9.358, 6.396, 11.856], [0.252, 5.694, 8.73], [4.373, 0.968, 5.67], [9.897, 6.681, 7.73], [2.63, 5.498, 5.787], [7.265, 6.778, 10.268], [3.447, 0.871, 8.672], [6.965, 0.499, 12.079], [0.301, 8.651, 12.23], [5.784, 2.812, 11.282], [9.115, 7.438, 14.051], [7.42, 2.819, 6.491], [1.883, 1.278, 8.489], [3.663, 3.8, 13.026], [0.444, 3.66, 5.681], [4.423, 2.023, 8.107], [1.805, 4.212, 6.412], [0.62, 0.262, 8.488], [8.418, 1.094, 14.61], [3.784, 10.035, 7.81], [9.432, 7.019, 6.19], [6.34, 7.835, 6.657], [3.634, 8.972, 12.136], [9.58, 5.154, 9.695], [6.006, 7.628, 9.694], [1.552, 5.407, 12.976], [8.34, 2.939, 5.082], [7.462, 1.465, 7.424], [4.088, 6.449, 12.871], [3.756, 0.501, 10.227], [3.694, 4.351, 16.168], [8.425, 5.756, 10.673], [3.048, 5.214, 12.456], [3.541, 6.37, 6.835], [8.438, 3.956, 7.167], [7.859, 10.407, 9.632], [2.795, 9.296, 5.513], [7.398, 3.032, 11.278], [5.598, 9.187, 6.093], [0.583, 9.925, 9.904], [0.24, 7.899, 5.646], [0.529, 10.101, 11.516], [8.396, 2.523, 21.689], [2.878, 3.038, 15.624], [3.141, 6.18, 19.311], [8.145, 4.793, 14.804], [8.396, 9.524, 21.69], [4.558, 0.769, 22.186], [1.341, 2.879, 18.737], [1.892, 6.018, 23.282], [8.44, 0.771, 23.646], [10.924, 6.02, 21.888], [10.924, 2.52, 21.89], [8.163, 2.539, 19.598], [3.187, 4.269, 23.658], [1.893, 2.518, 23.282], [1.902, 8.065, 19.315], [4.536, 9.675, 18.034], [2.0, 0.5, 19.143], [8.44, 4.27, 23.645], [7.147, 2.517, 23.276], [1.168, 7.41, 16.467], [9.81, 4.269, 22.174], [3.067, 2.323, 19.589], [5.496, 4.103, 18.403], [8.341, 9.555, 19.517], [0.746, 0.768, 23.702], [3.782, 7.248, 17.517], [4.389, 7.724, 20.007], [6.0, 0.768, 23.707], [3.162, 5.629, 15.33], [9.863, 0.598, 12.02], [1.893, 9.517, 23.282], [0.746, 4.27, 23.704], [3.146, 6.022, 21.7], [9.992, 9.537, 18.139], [10.512, 4.32, 18.192], [9.64, 0.865, 20.007], [5.841, 0.753, 18.026], [10.922, 9.518, 21.891], [9.271, 6.041, 18.004], [6.9, 2.708, 17.893], [5.671, 9.518, 21.894], [7.147, 6.017, 23.275], [3.187, 0.772, 23.659], [6.0, 7.767, 23.707], [5.83, 7.98, 17.987], [9.81, 0.769, 22.174], [4.336, 0.743, 20.144], [3.145, 2.523, 21.699], [8.397, 6.022, 21.689], [7.958, 6.024, 19.624], [8.253, 8.787, 11.83], [3.188, 7.771, 23.656], [4.559, 7.768, 22.185], [9.581, 7.733, 20.034], [10.743, 7.594, 18.307], [6.0, 4.268, 23.707], [8.439, 7.77, 23.644], [3.469, 4.717, 17.756], [3.295, 9.496, 19.6], [10.782, 0.97, 18.226], [0.746, 7.767, 23.704], [5.671, 2.518, 21.894], [6.956, 4.184, 19.928], [7.147, 9.517, 23.276], [9.81, 7.768, 22.174], [3.324, 8.278, 14.709], [7.114, 0.809, 19.698], [7.118, 7.878, 19.676], [5.671, 6.017, 21.893], [4.558, 4.268, 22.186], [3.145, 9.524, 21.7], [4.111, 4.284, 20.034], [8.495, 2.859, 12.467], [5.737, 8.394, 13.62], [6.123, 0.916, 16.111], [9.518, 4.259, 19.996], [6.217, 5.967, 18.38], [9.413, 2.533, 17.928], [5.321, 4.166, 16.191], [6.338, 0.118, 14.135], [4.386, 2.287, 18.154], [5.997, 2.417, 13.987], [1.159, 2.704, 15.506], [10.753, 2.725, 13.937], [10.201, 5.23, 14.13], [2.835, 7.215, 16.021], [10.905, 4.216, 16.106], [7.038, 6.668, 14.516], [7.216, 2.926, 15.658], [6.47, 7.577, 16.215], [0.838, 1.225, 16.307], [1.249, 5.741, 18.902], [9.41, 1.659, 13.318], [4.862, 2.601, 12.732]]}, "notes_on_the_results": {"known_limit": "Where our DFT code holds a lanthanide's 4f shell in the core, it uses pslibrary's PAW files with an added f projector. That projector was set by agreement with VASP, so a repeat in VASP isn't wholly independent. "}, "run_times": ["melt and quench of 2 cells with the learned potential PET-MAD, 64 runs (166 atoms): 1,964 to 5,375 s each on 4 vCPUs (AMD EPYC, Intel Xeon).", "r²SCAN relaxation in our DFT code, 128 runs (166 atoms): 105 to 1,311 s each on 16 vCPUs (AMD EPYC, Intel Xeon).", "HSE06 single point in our DFT code, 4 runs (166 atoms): 472 to 553 s each on 16 vCPUs (AMD EPYC)."]}